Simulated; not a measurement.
{"subject": "A step of wet etching: the Si–O bond of Si(OH)₃–OSi(OH)₃, attacked in water by H₂F₃⁻, with 3 further water molecules", "context": "The cluster is a free molecule that stands for one site of SiO₂, with no lattice to hold it. The etchant is met in concentrated HF. Clusters and etchants are crossed systematically, so this needn't be a workable etch, and one step's rate isn't a film's etch rate.", "cluster_smiles": "O[Si](O)(O)[O:2][Si:1](O)(O)O", "etchant_smiles": "[F-:3].F.F", "numbered_atoms": "1 is the centre, 2 leaves it, and 3 or an atom like it attacks. Protons on N, O, S and halogens are free to move, so the names are of the starting forms.", "total_charge": -1, "method": {"search": "A learned potential (OrbMol-v2), with a correction for the solvent that we fitted to DFT, searched at random for the complexes, intermediates and saddles, with protons passing directly or by way of the other molecules. It kept only paths on which the named etchant breaks the named bond, though a water may bind the centre too, and which leave the cluster's other bonds whole. So an attack by another of the molecules, on another bond or on a capping group may be faster. Most of that search ran on a quicker network that we taught to copy the potential, which then refined the lowest. All structures are closed shells, so no path by way of radicals, or of the solid's own electrons and holes, was searched.", "structures_and_vibrations": "B3LYP-D4 in PySCF, in a C-PCM continuum of water with SMD's radii (but at least 2 Å for metals), then converged the lowest candidates, followed each saddle downhill to both its ends by relaxations in short steps, and gave the vibrations, by differences of its forces. Its basis is def2-SVP on H to F, and def2-TZVP on heavier atoms without the main groups' f functions, with diffuse functions on N, chalcogens and halogens. Every structure, vibration and energy here is from DFT or beyond. ", "energies": "Final energies are single points by PySCF, in the def2-TZVPD basis with density fitting, in SMD's continuum of water at 25 °C, with SMD18's radii for Br and I and at least 2 Å for each metal. Elements past Kr have def2's scalar-relativistic core potentials, and there is no other relativity, no spin–orbit coupling and no counterpoise correction. The second continuum is C-PCM, with 1.2 times the van der Waals radii (1.32 Å for H, and at least 2.4 Å for metals) and no surface tensions. The values in a vacuum are on the same structures. There most ions with two or more negative charges don't bind their last electrons, which only the basis holds in. CCSD(T) is a composite estimate of its basis limit in a vacuum, with ωB97M-V's solvation energy added: Hartree–Fock in quadruple zeta, MP2's correlation extrapolated from triple and quadruple zeta (both by PySCF), and Psi4's DLPNO-CCSD(T) less its local MP2 in triple zeta, with its normal cut-offs, but for a tight one on pairs and looser ones on triples. The bases are jun-cc-pV(n+d)Z for H, B to F and Al to Cl, cc-pwCVnZ for the d block, and aug-cc-pwCVnZ less its highest diffuse shell for the heavier p block, with core potentials from Cu on. The d block's outer cores and the heavier p block's d shells are correlated, and other cores are frozen. On 14 small reactions of ours, the local approximation was 0.014 eV (0.6% of their mean size) from canonical CCSD(T) on average, and at most 0.04 eV (3%), and bound every complex a little too weakly.", "charges_and_bond_orders": "Charges, Wiberg's bond orders (both in intrinsic atomic orbitals) and frontier levels are ωB97M-V's in SMD. Atoms are numbered by their lines in that point's own structure, and angles are in degrees.", "free_energies": "A free energy adds to each method's energy the zero-point and thermal terms of a rigid rotor and harmonic oscillator, with Grimme's free-rotor entropy for soft modes, at 1 mol/L. Each state is the lowest arrangement that was found for it, with no symmetry number or entropy of conformers, so values are for one bond. Changes of conformer and of hydrogen bonds, the moves of protons away from an intermediate's centre or within the reactants' and products' complexes, and a metal's uptake of water are all taken to be fast.", "barriers_and_rates": "The barrier is the largest rise in free energy along the path, from the separate reactants, their complex, or any intermediate that is reached before that rise's top. B3LYP-D4, with estimated thermal terms, judges which minima off the path are so reached. But where such a minimum seemed deep enough to raise the barrier, and its way in lay within about 30 kJ/mol of that top, ωB97M-V at 25 °C settles it for all methods. Every method's barrier is along the path that is lowest by ωB97M-V, which needn't be its own lowest. Rates are Eyring's, with no tunnelling or recrossing. The continuum is that of pure water at 25 °C at every temperature, which is a rough stand-in for a hot or concentrated bath, and its own entropy is counted in the energy. Bringing molecules together costs a gas's entropy here, so a barrier from the separate reactants probably grows too fast with temperature, by roughly 15 kJ/mol in 100 K, and these rates give no reliable activation energy."}, "known_errors": "These calculations missed their check against measurements, in every method. On 31 measured rates of molecules in water, ωB97M-V's barriers are 13 kJ/mol (17%) off on average, which is over a hundredfold in rate. It orders 49 of 53 clearly different pairs of molecules' rates rightly, but its differences are about as far off as the measured ones are large. Against 19 etch rates of Si, Ge and their compounds, each taken as one site's barrier, it's 27 kJ/mol (30%) off, and orders only 16 of 21 clear pairs rightly, so it doesn't predict selectivities. Its 22 activation energies are 30 kJ/mol (51%) too low on average. No molecule tested an oxidation, fluoride's attack on Si, or any bond of Si or Ge but Si–O, and nothing tested HfO₂, ZrO₂, a low-k film or any III–V compound but AlN. For Si–O bonds, ωB97M-V's barriers are 13 kJ/mol (19%) too high on average for four methylsiloxanes with H₃O⁺ and OH⁻, but 30 (30%) too low against six etch rates of silica. In our own tests, three new searches in place of the one, with an earlier and less thorough way of following them up, moved 102 barriers by 4 kJ/mol (6%) on average, 13 of them by over 10, and by at most 26. Converging and vibrating the structures again in a triple-zeta basis on every atom moved 21 smaller cases' barriers by 1.2 kJ/mol (1.4%) on average, and by at most 4. The forces leave out the grid's response. Adding it, on a finer grid, moved 34 structures' free energies by 0.3 kJ/mol on average (0.4% of a typical barrier), and by at most 3.", "separate_reactants": {"about": "The zero of every level is the cluster alone at 1 mol/L, and the etchant together with its waters at 1 mol/L, each in the continuum.", "cluster": {"centre": "Si6", "centre's_charge": 1.98, "centre's_neighbours": [{"atoms": "Si6–O5", "group": "O(Si), which leaves", "length_ang": 1.624, "bond_order": 0.7, "charge": -1.03, "hydrogen_bonds_accepted": 0}, {"atoms": "Si6–O7", "group": "OH", "length_ang": 1.631, "bond_order": 0.75, "charge": -0.92, "hydrogen_bonds_accepted": 0, "angle_from_the_leaving_atom": 113}, {"atoms": "Si6–O8", "group": "OH", "length_ang": 1.633, "bond_order": 0.75, "charge": -0.92, "hydrogen_bonds_accepted": 0, "angle_from_the_leaving_atom": 106}, {"atoms": "Si6–O9", "group": "OH", "length_ang": 1.634, "bond_order": 0.76, "charge": -0.92, "hydrogen_bonds_accepted": 0, "angle_from_the_leaving_atom": 110}], "highest_filled_eV": -11.518, "lowest_empty_eV": 0.468}, "etchant_with_its_waters": {"molecules": "HF₂⁻ + HF + 3 H₂O", "highest_filled_eV": -11.493}}, "mechanism": "associative: the centre takes a new group, and the bond breaks afterwards", "lowest_path_found": [{"point": "the reactants' complex", "molecules": "Si₂H₆O₇ + HF₂⁻ + HF + 3 H₂O", "free_energy_at_25_C_kJ_per_mol": {"ωB97M-V": -3.8, "PBE0-D3(BJ)": -8.4, "r²SCAN-D4": -16.5, "LC-ωPBE-D3(BJ)": 2.7, "ωB97M-V in C-PCM": -0.6}, "energy_without_thermal_terms_by_ωB97M-V_kJ_per_mol": -84.4, "centre": "Si6", "centre's_charge": 1.95, "centre's_neighbours": [{"atoms": "Si6–O5", "group": "O(Si), which leaves", "length_ang": 1.623, "bond_order": 0.72, "charge": -1.02, "hydrogen_bonds_accepted": 0}, {"atoms": "Si6–O7", "group": "OH", "length_ang": 1.638, "bond_order": 0.74, "charge": -0.92, "hydrogen_bonds_accepted": 1, "angle_from_the_leaving_atom": 110}, {"atoms": "Si6–O8", "group": "OH", "length_ang": 1.642, "bond_order": 0.72, "charge": -0.89, "hydrogen_bonds_accepted": 1, "angle_from_the_leaving_atom": 105}, {"atoms": "Si6–O9", "group": "OH", "length_ang": 1.624, "bond_order": 0.79, "charge": -0.93, "hydrogen_bonds_accepted": 0, "angle_from_the_leaving_atom": 111}]}, {"point": "saddle 1", "what": "Between the two ends of its descents, Si6–F12 forms.", "unstable_mode_per_cm": "136i", "that_mode_mostly_changes": ["Si6–F12"], "free_energy_at_25_C_kJ_per_mol": {"ωB97M-V": 29.8, "PBE0-D3(BJ)": 32.9, "r²SCAN-D4": 24.4, "LC-ωPBE-D3(BJ)": 37.3, "ωB97M-V in C-PCM": 31.5}, "energy_without_thermal_terms_by_ωB97M-V_kJ_per_mol": -44.0, "centre": "Si6", "centre's_charge": 1.92, "centre's_neighbours": [{"atoms": "Si6–O5", "group": "O(Si), which leaves", "length_ang": 1.654, "bond_order": 0.64, "charge": -1.03, "hydrogen_bonds_accepted": 0}, {"atoms": "Si6–O7", "group": "OH", "length_ang": 1.649, "bond_order": 0.74, "charge": -0.91, "hydrogen_bonds_accepted": 0, "angle_from_the_leaving_atom": 100}, {"atoms": "Si6–O8", "group": "OH", "length_ang": 1.66, "bond_order": 0.7, "charge": -0.88, "hydrogen_bonds_accepted": 1, "angle_from_the_leaving_atom": 98}, {"atoms": "Si6–O9", "group": "OH", "length_ang": 1.661, "bond_order": 0.7, "charge": -0.87, "hydrogen_bonds_accepted": 1, "angle_from_the_leaving_atom": 97}, {"atoms": "Si6–F12", "group": "F", "length_ang": 2.168, "bond_order": 0.23, "charge": -0.64, "hydrogen_bonds_accepted": 1, "angle_from_the_leaving_atom": 178}]}, {"point": "intermediate 1", "what": "an adduct", "molecules": "Si₂H₆O₇F⁻ + 2 HF + 3 H₂O", "free_energy_at_25_C_kJ_per_mol": {"ωB97M-V": 17.8, "PBE0-D3(BJ)": 17.9, "r²SCAN-D4": 6.4, "LC-ωPBE-D3(BJ)": 23.6, "ωB97M-V in C-PCM": 19.7}, "energy_without_thermal_terms_by_ωB97M-V_kJ_per_mol": -65.2, "centre": "Si6", "centre's_charge": 1.91, "centre's_neighbours": [{"atoms": "Si6–O5", "group": "O(Si), which leaves", "length_ang": 1.745, "bond_order": 0.53, "charge": -1.02, "hydrogen_bonds_accepted": 1}, {"atoms": "Si6–O7", "group": "OH", "length_ang": 1.689, "bond_order": 0.67, "charge": -0.88, "hydrogen_bonds_accepted": 1, "angle_from_the_leaving_atom": 91}, {"atoms": "Si6–O8", "group": "OH", "length_ang": 1.685, "bond_order": 0.68, "charge": -0.89, "hydrogen_bonds_accepted": 1, "angle_from_the_leaving_atom": 92}, {"atoms": "Si6–O9", "group": "OH", "length_ang": 1.686, "bond_order": 0.66, "charge": -0.87, "hydrogen_bonds_accepted": 1, "angle_from_the_leaving_atom": 90}, {"atoms": "Si6–F11", "group": "F", "length_ang": 1.751, "bond_order": 0.48, "charge": -0.66, "hydrogen_bonds_accepted": 0, "angle_from_the_leaving_atom": 179}]}, {"point": "saddle 2", "what": "Between the two ends of its descents, Si6–O5 breaks and H26 moves from O14 to O5.", "unstable_mode_per_cm": "442i", "that_mode_mostly_changes": ["O14–H26", "O5–H26"], "free_energy_at_25_C_kJ_per_mol": {"ωB97M-V": 32.0, "PBE0-D3(BJ)": 33.2, "r²SCAN-D4": 17.6, "LC-ωPBE-D3(BJ)": 40.0, "ωB97M-V in C-PCM": 38.5}, "energy_without_thermal_terms_by_ωB97M-V_kJ_per_mol": -51.1, "centre": "Si6", "centre's_charge": 1.93, "centre's_neighbours": [{"atoms": "Si6–O5", "group": "OH(Si), which leaves", "length_ang": 1.948, "bond_order": 0.36, "charge": -0.92, "hydrogen_bonds_accepted": 0}, {"atoms": "Si6–O7", "group": "OH", "length_ang": 1.662, "bond_order": 0.72, "charge": -0.92, "hydrogen_bonds_accepted": 0, "angle_from_the_leaving_atom": 88}, {"atoms": "Si6–O8", "group": "OH", "length_ang": 1.654, "bond_order": 0.73, "charge": -0.92, "hydrogen_bonds_accepted": 0, "angle_from_the_leaving_atom": 91}, {"atoms": "Si6–O9", "group": "OH", "length_ang": 1.678, "bond_order": 0.68, "charge": -0.89, "hydrogen_bonds_accepted": 1, "angle_from_the_leaving_atom": 85}, {"atoms": "Si6–F11", "group": "F", "length_ang": 1.687, "bond_order": 0.52, "charge": -0.65, "hydrogen_bonds_accepted": 0, "angle_from_the_leaving_atom": 176}], "other_changing_bonds": [{"atoms": "O5–H26", "length_ang": 1.16, "bond_order": 0.46}, {"atoms": "O14–H26", "length_ang": 1.267, "bond_order": 0.37}]}, {"point": "the products' complex", "molecules": "SiH₄O₄ + SiH₃O₃F + HF₂⁻ + 3 H₂O", "free_energy_at_25_C_kJ_per_mol": {"ωB97M-V": -16.1, "PBE0-D3(BJ)": -18.9, "r²SCAN-D4": -29.1, "LC-ωPBE-D3(BJ)": -5.1, "ωB97M-V in C-PCM": -12.9}, "energy_without_thermal_terms_by_ωB97M-V_kJ_per_mol": -95.2, "centre": "Si6", "centre's_charge": 2.0, "centre's_neighbours": [{"atoms": "Si6–O5", "group": "OH(Si), which leaves", "length_ang": 3.524, "bond_order": 0, "charge": -0.91, "hydrogen_bonds_accepted": 1}, {"atoms": "Si6–O7", "group": "OH", "length_ang": 1.621, "bond_order": 0.78, "charge": -0.94, "hydrogen_bonds_accepted": 0}, {"atoms": "Si6–O8", "group": "OH", "length_ang": 1.621, "bond_order": 0.78, "charge": -0.94, "hydrogen_bonds_accepted": 0}, {"atoms": "Si6–O9", "group": "OH", "length_ang": 1.627, "bond_order": 0.75, "charge": -0.92, "hydrogen_bonds_accepted": 1}, {"atoms": "Si6–F11", "group": "F", "length_ang": 1.609, "bond_order": 0.62, "charge": -0.59, "hydrogen_bonds_accepted": 0}]}], "barrier": {"at_25_C_kJ_per_mol": {"ωB97M-V": 35.8, "PBE0-D3(BJ)": 41.7, "r²SCAN-D4": 40.8, "LC-ωPBE-D3(BJ)": 40.0, "ωB97M-V in C-PCM": 39.1}, "range_over_the_methods_kJ_per_mol": 5.9, "that_range_as_percent_of_ωB97M-V's_barrier": 16, "by_ωB97M-V_it_runs": "from the reactants' complex to saddle 2", "its_parts_by_ωB97M-V_kJ_per_mol": {"energy_in_a_vacuum": 35.8, "the_continuum": -2.5, "zero_point_energy": -1.2, "thermal_enthalpy": -2.6, "minus_T_times_entropy": 6.3}, "the_same_rise_by_the_structures'_B3LYP-D4_kJ_per_mol": 57.4}, "rates": [{"celsius": 25, "barrier_by_ωB97M-V_kJ_per_mol": 35.8, "log10_of_the_rate_per_second_with_1_mol_per_L_of_etchant": {"ωB97M-V": 6.5, "PBE0-D3(BJ)": 5.5, "r²SCAN-D4": 5.6, "LC-ωPBE-D3(BJ)": 5.8, "ωB97M-V in C-PCM": 5.9}, "log10_of_the_dilute_rate_constant_from_the_separate_reactants_by_ωB97M-V_L_per_mol_s": 7.2}, {"celsius": 80, "barrier_by_ωB97M-V_kJ_per_mol": 45.2, "log10_of_the_rate_per_second_with_1_mol_per_L_of_etchant": {"ωB97M-V": 6.2, "PBE0-D3(BJ)": 6.0, "r²SCAN-D4": 7.0, "LC-ωPBE-D3(BJ)": 5.0, "ωB97M-V in C-PCM": 5.2}}], "net_reaction": {"about": "That bond's reaction with the neutral reagent, between separate molecules in the continuum with no explicit water, each at 1 mol/L but for water, which is pure. Against eight measured equilibria, ωB97M-V's net reactions are 28 kJ/mol (109%) too favourable for the four in which HF replaces a borate's OH, and 6 (47%) off on average for the rest. Against the NBS tables (Wagman et al., J. Phys. Chem. Ref. Data 11, Suppl. 2, 1982), ωB97M-V in SMD hydrates a lone HF 14 kJ/mol (43%) too weakly, and a water 4 kJ/mol (16%) too strongly, which by itself makes the side with HF too high.", "smiles": "F + O[Si](O)(O)O[Si](O)(O)O >> O[Si](O)(O)F + O[Si](O)(O)O", "free_energy_at_25_C_kJ_per_mol": {"ωB97M-V": -34.1, "PBE0-D3(BJ)": -32.7, "r²SCAN-D4": -37.0, "LC-ωPBE-D3(BJ)": -31.2, "CCSD(T)": -33.4, "ωB97M-V in C-PCM": -30.8}, "energy_without_thermal_terms_by_ωB97M-V_kJ_per_mol": -21.6}, "other_saddles_or_held_points": {"about": "These are the structures' own B3LYP-D4 energies, with no thermal terms, above the reactants' complex. None is on the paths above.", "list": [{"between": ["the products' complex", "an adduct"], "is_a_saddle": true, "energy_kJ_per_mol": 47.0, "changing_bonds_ang": ["O–Si 2.29"]}]}, "starts_in_the_search": 9598, "series": ["Si–OSi(OH)₃, with OH or F on the centre, in which what changes is the number of F groups on the centre", "Si(OH)–OSi(OH)₃, with OH or OSi(OH)₃ on the centre, in which what changes is the number of OSi(OH)₃ groups on the centre", "Si(OH)₃ bound to another Si through O, in which what changes is the group that leaves", "Si(OH)₃ bound to a glass's dopant through O, in which what changes is the group that leaves", "Si–OSi(OH)₃, with OH or CH₃ on the centre, in which what changes is the number of CH₃ groups on the centre", "M(OH)₃–OM(OH)₃, in which what changes is the element M", "M(OH)₃–OSi(OH)₃, in which what changes is the element M", "Si(OH)₃–OSi(OH)₃ with each etchant"], "structures_ang": {"the separate cluster": ["O -1.557 0.473 2.389", "Si -0.546 -0.387 1.442", "O -1.241 -1.705 0.764", "O 0.661 -0.760 2.476", "O -0.027 0.503 0.187", "Si 0.542 0.548 -1.333", "O -0.601 0.223 -2.450", "O 1.672 -0.627 -1.416", "O 1.112 2.045 -1.658", "H -2.380 0.815 2.008", "H -1.608 -2.391 1.341", "H 1.400 -1.299 2.157", "H -1.300 0.872 -2.620", "H 2.145 -0.771 -2.250", "H 1.728 2.463 -1.038"], "the reactants' complex": ["O -1.100 1.389 2.402", "Si -1.195 0.160 1.344", "O -2.746 -0.331 1.388", "O -0.134 -1.007 1.798", "O -0.821 0.649 -0.172", "Si 0.245 0.840 -1.381", "O 1.647 0.077 -1.013", "O -0.422 0.078 -2.673", "O 0.444 2.408 -1.755", "F -3.325 -2.125 -0.529", "F 1.183 3.966 0.251", "F 1.171 2.717 2.179", "O 2.434 0.427 1.519", "O 0.801 -2.525 -0.278", "O -1.391 -2.412 -1.895", "H -0.267 1.926 2.386", "H -3.025 -0.999 0.721", "H 0.162 -1.667 1.124", "H 2.039 0.257 -0.109", "H 0.017 0.114 -3.537", "H 0.739 3.027 -1.042", "H 1.411 -3.270 -0.169", "H 1.177 3.391 1.163", "H 2.091 1.308 1.799", "H 1.772 -0.199 1.869", "H 1.329 -1.783 -0.645", "H -0.618 -2.622 -1.312", "H -2.471 -2.247 -1.131", "H -1.146 -1.548 -2.302"], "saddle 1": ["O 3.055 -0.334 -1.049", "Si 1.504 -0.029 -1.437", "O 0.800 -1.378 -2.094", "O 1.527 1.184 -2.531", "O 0.611 0.360 -0.160", "Si -0.189 0.006 1.243", "O -0.390 -1.620 1.053", "O 0.975 0.520 2.310", "O -1.496 0.999 0.984", "F -0.898 2.225 -2.972", "F -1.941 1.049 4.817", "F -1.259 -0.405 3.084", "O 3.565 -0.097 1.581", "O -2.399 1.039 -1.579", "O -1.962 -1.531 -2.175", "H 3.300 -0.284 -0.085", "H 1.197 -1.761 -2.891", "H 0.656 1.582 -2.767", "H -0.861 -2.035 1.791", "H 0.744 0.392 3.242", "H -2.175 0.957 1.673", "H -0.976 -1.542 -2.187", "H -1.649 0.435 4.078", "H 2.669 0.118 1.933", "H 3.805 -0.938 1.999", "H -2.099 1.092 -0.635", "H -1.583 1.693 -2.326", "H -2.301 0.074 -1.824", "H -2.230 -1.770 -3.075"], "intermediate 1": ["O 0.489 3.216 0.844", "Si 0.039 1.731 1.373", "O -1.519 1.686 1.862", "O 0.949 1.444 2.713", "O 0.274 0.638 0.197", "Si 1.252 0.446 -1.235", "O 2.413 -0.415 -0.362", "O 1.395 2.115 -1.416", "O -0.014 -0.388 -1.974", "F -3.277 1.404 -0.120", "F 2.211 0.229 -2.684", "F -2.537 -2.613 0.108", "O 1.769 -2.750 0.927", "O -0.669 -1.697 1.237", "O -2.602 -0.430 -1.454", "H 0.896 3.142 -0.051", "H -2.205 1.604 1.158", "H 0.713 0.684 3.266", "H 3.171 -0.668 -0.910", "H 1.946 2.392 -2.161", "H 0.187 -0.687 -2.873", "H -2.700 -1.258 -0.927", "H -1.676 -2.233 0.620", "H 2.062 -1.908 0.499", "H 2.268 -2.801 1.757", "H -0.418 -0.846 0.793", "H 0.169 -2.234 1.186", "H -2.963 0.567 -0.725", "H -1.620 -0.369 -1.648"], "saddle 2": ["O -1.014 0.690 1.958", "Si 0.024 1.322 0.866", "O 1.244 2.093 1.639", "O -0.724 2.325 -0.169", "O 0.775 0.084 0.076", "Si 2.320 -0.017 -1.106", "O 2.733 -1.439 -0.351", "O 2.905 1.419 -0.527", "O 1.179 -0.031 -2.335", "F -3.407 0.190 0.959", "F 3.601 -0.170 -2.193", "F -2.831 -0.982 -0.933", "O -0.822 -2.067 2.582", "O -0.548 -1.943 -0.094", "O -1.409 0.905 -2.303", "H -1.949 0.552 1.657", "H 1.118 2.988 1.991", "H -1.057 1.894 -1.012", "H 2.213 -1.669 0.432", "H 2.520 1.789 0.288", "H 1.566 -0.124 -3.218", "H -3.164 -0.362 0.066", "H -1.441 -1.675 -0.446", "H -0.802 -1.085 2.580", "H -0.014 -2.337 3.045", "H 0.142 -0.882 -0.027", "H -0.686 -2.175 0.864", "H -1.962 0.198 -1.902", "H -0.509 0.508 -2.384"], "the products' complex": ["O -0.291 0.657 1.998", "Si 1.139 1.066 1.315", "O 2.044 1.486 2.612", "O 1.063 2.339 0.300", "O 1.768 -0.197 0.478", "Si 0.687 0.261 -2.845", "O -0.382 -0.952 -2.954", "O 2.114 -0.110 -2.170", "O 0.072 1.580 -2.118", "F -2.241 -0.135 0.412", "F 1.038 0.607 -4.376", "F -1.410 -1.938 -0.722", "O -2.478 1.690 -1.548", "O 0.727 -2.573 0.898", "O -0.200 -1.795 3.396", "H -1.042 0.403 1.403", "H 2.962 1.758 2.468", "H 0.732 2.157 -0.614", "H -0.765 -1.346 -2.132", "H 2.107 -0.160 -1.177", "H -0.921 1.658 -1.962", "H -1.834 -1.062 -0.159", "H -0.050 -2.481 0.307", "H -2.489 1.073 -0.780", "H -2.735 2.553 -1.189", "H 1.422 -1.126 0.664", "H 0.362 -2.455 1.807", "H -0.304 -0.884 3.046", "H -1.096 -2.074 3.641"]}, "run_times": ["search by a learned potential (OrbMol-v2) plus a model of solvation (29 atoms): 698 s on 32 vCPUs (AMD EPYC).", "convergence of saddles, with the descents to their ends, by B3LYP-D4 in C-PCM water, in PySCF, 4 runs (29 atoms): 778 to 3,825 s each on 16 vCPUs (AMD EPYC, Intel Xeon).", "relaxation of the lowest candidates by B3LYP-D4 in C-PCM water, in PySCF, 3 runs (29 atoms): 476 to 532 s each on 16 vCPUs (AMD EPYC, Intel Xeon).", "vibrations by B3LYP-D4 in C-PCM water, in PySCF, 5 runs (29 atoms): 601 to 884 s each on 32 vCPUs (AMD EPYC, Intel Xeon).", "search by a learned potential (OrbMol-v2) plus a model of solvation, 2 runs (14 to 15 atoms): 152 to 416 s each on 16 vCPUs (AMD EPYC).", "relaxation of the lowest candidates by B3LYP-D4 in C-PCM water, in PySCF (15 atoms): 308 s on 8 vCPUs (Intel Xeon).", "vibrations by B3LYP-D4 in C-PCM water, in PySCF (15 atoms): 172 s on 16 vCPUs (AMD EPYC).", "relaxation of the lowest candidates by B3LYP-D4 in C-PCM water, in PySCF, 4 runs (2 to 14 atoms): 12 to 109 s each on 4 vCPUs (AMD EPYC).", "vibrations by B3LYP-D4 in C-PCM water, in PySCF, 4 runs (2 to 14 atoms): 7 to 177 s each on 4 vCPUs (AMD EPYC).", "search by a learned potential (OrbMol-v2) plus a model of solvation, 3 runs (2 to 9 atoms): 11 to 208 s each on 4 vCPUs (AMD EPYC).", "def2-TZVPD single points in PySCF, in four functionals in SMD water, and in ωB97M-V also in C-PCM and a vacuum, 5 runs (29 atoms): 665 to 923 s each on 8 vCPUs (AMD EPYC, Intel Xeon).", "def2-TZVPD single points in PySCF, in four functionals in SMD water, and in ωB97M-V also in C-PCM and a vacuum, 5 runs (2 to 15 atoms): 11 to 320 s each on 4 vCPUs (AMD EPYC, Intel Xeon)."]}